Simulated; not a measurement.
{"formula": "ZnSO4", "space_group": "Cmcm", "property": "infrared spectrum", "method": {"name": "r²SCAN, from the harmonic vibrations at Γ and the Born charges", "program": "dft", "known_error": "In our tests of r²SCAN on 200 measured infrared and Raman lines of 41 crystals, half of the frequencies were within 1.6% and nine in ten within 7%, soft ones worst, but no intensity was compared with a measurement."}, "notes": ["By symmetry, the optical modes are 5Ag + 4B1g + 2B2g + 4B3g, seen in Raman spectra alone; 5B1u + 6B2u + 4B3u, seen in infrared spectra alone; and 3Au, seen in neither.", "Only a few kinds of bond are examined in naming a mode's motion, so it may also stretch others.", "The lines are at their harmonic, transverse frequencies. Stability away from Γ wasn't calculated. Intensities are areas, averaged over directions and for a mole of the formula as it's written. A relative one has the largest as 100, and is null where symmetry forbids the line. Brackets give the direction of the field that is absorbed. Only the main shares of the kinetic energy are given.", "The remaining notes are on the crystal's structure and ground state.", "The gap in r²SCAN is typically 20 to 30% too narrow, by our tests."], "structure": {"cell": {"a": 5.22, "b": 7.867, "c": 6.483}, "sites": [["Zn", "4a", 0, 0, 0], ["S", "4c", 0, 0.3501, 0.25], ["O", "8f", 0, 0.2488, 0.0612], ["O", "8g", 0.2328, 0.4621, 0.25]], "relaxed_in": "r²SCAN", "starting_structure": "a calculated one from the Alexandria database"}, "values": {"infrared_active_lines": 15, "strongest_line_cm-1": 1003, "its_intensity_km_per_mol": 1231, "total_intensity_km_per_mol": 3994, "highest_polar_longitudinal_frequency_cm-1": 1262, "lines": [{"frequency_cm-1": 84, "symmetry": "Au", "relative_intensity": null, "raman_active": false, "kinetic_energy": "Zn 98%"}, {"frequency_cm-1": 119, "symmetry": "B3u (∥ a)", "relative_intensity": 12, "raman_active": false, "kinetic_energy": "O 60%, Zn 36%"}, {"frequency_cm-1": 136, "symmetry": "B1u (∥ c)", "relative_intensity": 9, "raman_active": false, "kinetic_energy": "Zn 57%, O 29%"}, {"frequency_cm-1": 140, "symmetry": "B1u (∥ c)", "relative_intensity": 0, "raman_active": false, "kinetic_energy": "Zn 75%, O 25%"}, {"frequency_cm-1": 153, "symmetry": "B1g", "relative_intensity": null, "raman_active": true, "kinetic_energy": "O 92%", "motion": "turns SO₄ groups"}, {"frequency_cm-1": 155, "symmetry": "B3g", "relative_intensity": null, "raman_active": true, "kinetic_energy": "O 71%, S 29%", "motion": "shifts SO₄ groups"}, {"frequency_cm-1": 179, "symmetry": "B3u (∥ a)", "relative_intensity": 11, "raman_active": false, "kinetic_energy": "O 76%, Zn 22%", "motion": "turns SO₄ groups"}, {"frequency_cm-1": 193, "symmetry": "Ag", "relative_intensity": null, "raman_active": true, "kinetic_energy": "O 70%, S 30%", "motion": "shifts SO₄ groups"}, {"frequency_cm-1": 205, "symmetry": "B2u (∥ b)", "relative_intensity": 6, "raman_active": false, "kinetic_energy": "Zn 90%"}, {"frequency_cm-1": 217, "symmetry": "Au", "relative_intensity": null, "raman_active": false, "kinetic_energy": "O 98%", "motion": "turns SO₄ groups"}, {"frequency_cm-1": 225, "symmetry": "B1g", "relative_intensity": null, "raman_active": true, "kinetic_energy": "O 78%, S 22%", "motion": "shifts SO₄ groups"}, {"frequency_cm-1": 264, "symmetry": "B2g", "relative_intensity": null, "raman_active": true, "kinetic_energy": "O 100%", "motion": "turns SO₄ groups"}, {"frequency_cm-1": 280, "symmetry": "B2u (∥ b)", "relative_intensity": 9, "raman_active": false, "kinetic_energy": "Zn 66%, O 25%"}, {"frequency_cm-1": 321, "symmetry": "B1u (∥ c)", "relative_intensity": 6, "raman_active": false, "kinetic_energy": "O 74%, Zn 25%", "motion": "turns SO₄ groups"}, {"frequency_cm-1": 337, "symmetry": "B3g", "relative_intensity": null, "raman_active": true, "kinetic_energy": "O 90%", "motion": "turns SO₄ groups"}, {"frequency_cm-1": 445, "symmetry": "Ag", "relative_intensity": null, "raman_active": true, "kinetic_energy": "O 100%", "motion": "bends SO₄ groups"}, {"frequency_cm-1": 469, "symmetry": "Au", "relative_intensity": null, "raman_active": false, "kinetic_energy": "O 100%", "motion": "bends SO₄ groups"}, {"frequency_cm-1": 472, "symmetry": "B2u (∥ b)", "relative_intensity": 3, "raman_active": false, "kinetic_energy": "O 96%", "motion": "bends SO₄ groups"}, {"frequency_cm-1": 477, "symmetry": "B2g", "relative_intensity": null, "raman_active": true, "kinetic_energy": "O 100%", "motion": "bends SO₄ groups"}, {"frequency_cm-1": 581, "symmetry": "B3u (∥ a)", "relative_intensity": 3, "raman_active": false, "kinetic_energy": "O 71%, S 28%", "motion": "bends SO₄ groups"}, {"frequency_cm-1": 590, "symmetry": "B1g", "relative_intensity": null, "raman_active": true, "kinetic_energy": "O 75%, S 25%", "motion": "bends SO₄ groups"}, {"frequency_cm-1": 595, "symmetry": "B2u (∥ b)", "relative_intensity": 7, "raman_active": false, "kinetic_energy": "O 73%, S 27%", "motion": "bends SO₄ groups"}, {"frequency_cm-1": 598, "symmetry": "Ag", "relative_intensity": null, "raman_active": true, "kinetic_energy": "O 76%, S 24%", "motion": "bends SO₄ groups"}, {"frequency_cm-1": 659, "symmetry": "B1u (∥ c)", "relative_intensity": 12, "raman_active": false, "kinetic_energy": "O 73%, S 25%", "motion": "bends SO₄ groups"}, {"frequency_cm-1": 672, "symmetry": "B3g", "relative_intensity": null, "raman_active": true, "kinetic_energy": "O 83%, S 17%", "motion": "bends SO₄ groups"}, {"frequency_cm-1": 975, "symmetry": "B1g", "relative_intensity": null, "raman_active": true, "kinetic_energy": "O 56%, S 44%", "motion": "stretches S–O antisymmetrically"}, {"frequency_cm-1": 981, "symmetry": "B2u (∥ b)", "relative_intensity": 14, "raman_active": false, "kinetic_energy": "O 91%", "motion": "stretches S–O"}, {"frequency_cm-1": 987, "symmetry": "Ag", "relative_intensity": null, "raman_active": true, "kinetic_energy": "O 87%", "motion": "stretches S–O"}, {"frequency_cm-1": 1003, "symmetry": "B3u (∥ a)", "relative_intensity": 100, "raman_active": false, "kinetic_energy": "O 53%, S 46%", "motion": "stretches S–O antisymmetrically"}, {"frequency_cm-1": 1101, "symmetry": "Ag", "relative_intensity": null, "raman_active": true, "kinetic_energy": "O 67%, S 33%", "motion": "stretches S–O antisymmetrically"}, {"frequency_cm-1": 1123, "symmetry": "B2u (∥ b)", "relative_intensity": 72, "raman_active": false, "kinetic_energy": "O 66%, S 34%", "motion": "stretches S–O antisymmetrically"}, {"frequency_cm-1": 1174, "symmetry": "B1u (∥ c)", "relative_intensity": 62, "raman_active": false, "kinetic_energy": "O 59%, S 41%", "motion": "stretches S–O antisymmetrically"}, {"frequency_cm-1": 1233, "symmetry": "B3g", "relative_intensity": null, "raman_active": true, "kinetic_energy": "O 56%, S 44%", "motion": "stretches S–O antisymmetrically"}]}, "ground_state": {"method": "r²SCAN", "program": "dft", "energy_above_hull_meV_per_atom": 0, "magnetic_order": "none"}, "notes_on_the_results": {"notes": ["The Born charges, as means over directions and each element's atoms, are 2.54 for Zn, 3.85 for S and −1.60 for O. A line's dipole needn't follow from the mean Born charges, since their principal values run from −2.92 to −0.92 for O."]}, "run_times": {"this_property": ["r²SCAN DFPT Γ-point phonons, permittivity and Born charges with their ground state (12 atoms, 72 k-points, further k-points of its own for the field's response): 12 s on 16 vCPUs (AMD EPYC)."]}}